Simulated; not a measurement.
{"formula": "Sc5Ir4Si10", "space_group": "P4/mbm", "property": "surface energy and work function", "of": {"face": "(1 1 0)", "termination": "half a plane of Sc, with 2 Si at 0.30 Å beneath it as cut"}, "method": {"name": "r²SCAN on a slab", "program": "dft", "known_error": "In our r²SCAN tests, work functions were 0.2 eV too low on average and up to 0.7 (37 faces of 16 crystals), and five elements' mean surface energies within 21% of measurement; compounds' are untested."}, "notes": ["The surface stress is rough: in our test on one face of a metal, it went from 0.8 to 1.9 N/m with the mesh and the thickness.", "The cut leaves half of one plane on each side, and a face that ends in a whole plane can have very different values.", "The slab is bare and stoichiometric. A learned potential (PET-OMat) chose its cut and starting positions, from which r²SCAN relaxed it. A reconstruction may have been missed, and no other thickness was tried.", "The values leave out spin–orbit coupling."], "caution": "Some of these results are doubtful; see the notes after them.", "structure": {"cell": {"a": 12.344, "c": 4.082}, "sites": [["Sc", "2a", 0, 0, 0], ["Sc", "4h", 0.1165, 0.6165, 0.5], ["Sc", "4h", 0.3266, 0.8266, 0.5], ["Ir", "8i", 0.0194, 0.2462, 0], ["Si", "4g", 0.4339, 0.9339, 0], ["Si", "8i", 0.1656, 0.7996, 0], ["Si", "8j", 0.0062, 0.1517, 0.5]], "relaxed_in": "r²SCAN", "starting_structure": "a calculated one from the Materials Project", "slab": {"atoms": 76, "thickness_A": 17.5, "surface_cell": {"a": 4.08, "b": 17.46, "gamma": 90.0}}}, "values": {"surface_energy_J_per_m2": 1.52, "work_function_eV": 3.81, "tensile_surface_stress_averaged_over_directions_N_per_m": 1.8, "outer_atoms_move_out_from_slab_middle_A": {"Sc": -0.25}}, "ground_state": {"method": "r²SCAN", "program": "dft", "energy_above_hull_meV_per_atom": 0, "magnetic_order": "none"}, "notes_on_the_results": {"notes": ["Relaxing moves Si atoms by up to 1.2 Å, so the values are of a face that has rearranged, and may no longer end as it was cut.", "The cut breaks 28.1 Sc–Si (2.77 to 3.21 Å), 5.6 Ir–Si (2.45 Å), 5.6 Sc–Ir (3.05 Å), 5.6 Si–Si (2.65 Å) and 2.8 Sc–Sc (3.67 Å) bonds per nm², for the two new faces together.", "Another cut of this face gives 1.56 J/m², as the mean of its two sides."]}, "run_times": {"this_property": ["The learned potential PET-OMat, first guess at the structure, which DFT may not use (38 atoms): 13 s on 4 vCPUs (AMD EPYC).", "The learned potential PET-OMat, screening and relaxations of candidate slabs, 4 runs: from 90 s (at most 112 atoms, 1 face) to 4.5 min (at most 200 atoms, 5 faces) on 16 vCPUs (AMD EPYC), summing to 12 min.", "r²SCAN relaxation in a fixed cell, 6 runs (cell with vacuum): from 72 s (38 atoms, 27 k-points, 7 steps) to 5.6 min (76 atoms, 27 k-points, 8 steps) on 16 vCPUs (AMD EPYC), summing to 20 min.", "r²SCAN single point, 10 runs: from 38 s (38 atoms, 70 k-points, cell with vacuum) to 3.6 min (76 atoms, 28 k-points, cell with vacuum) on 16 vCPUs (AMD EPYC), summing to 18 min.", "Together these used 14 vCPU-hours.", "These runs were for 6 cuts of its faces together."]}}